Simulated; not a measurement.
{"property": "XPS core-level shifts at a defect", "host": "diamond", "formula": "C", "space_group": "Fd-3m", "defect": "Sn on a site of C next to a vacancy of C", "symbol": "Sn_C–v_C(-2)", "charge": -2, "series": ["Core-level shifts of Sn in diamond", "Core-level shifts of the host's atoms around a guest on a site of C next to a vacancy of C in diamond"], "method": "Every value is calculated by DFT, and not measured, in the plane-wave PAW program VASP 6.6.1. The cell has 216 sites, on a lattice from r²SCAN in our DFT code, with one mean-value k-point, a cutoff of 410 eV and the PAW files C and Sn_d. The start is the lowest state of this charge in an earlier search of many sites, shapes and spins, in r²SCAN and HSE06. Its relaxation is in the meta-GGA r²SCAN, as a closed shell. That state's bonds, charges and core levels are used to choose at most three atoms, within 5.5 Å of the defect. On that structure, r²SCAN, the screened hybrid HSE06 and the GGA PBEsol give each one's binding energy as the difference of two total energies (ΔSCF), without and with a whole core hole. Its electron leaves the cell, the valence electrons relax, and the atoms and the other core electrons are held. The hole has no spin, and there is no spin–orbit coupling. Such an energy holds a constant of the PAW file, so only its shift is given, from a reference in the same supercell. Our own code aligns each cell with the perfect one by its far atoms' core levels, and takes out the potential of a charged defect's images, as Kumagai and Oba's point charges (Phys. Rev. B 89, 195205) in the crystal's calculated static permittivity. The warm-ups start from neutral atoms' density, which in a charged cell draws a harmless warning from VASP's mixer (BRMIX).", "definitions": "A positive shift is to a higher binding energy. It's that between two peaks of one sample, with one Fermi level, in the limit of few defects. A defect that moves the Fermi level also moves all the peaks together, which isn't counted. A charged defect's own potential is counted, with no screening by free carriers or by a nearby defect of the other sign. The initial-state part is from the Kohn–Sham core level in the ground state, and the screening part is the rest, which is negative where the electrons screen the hole better than at the reference. The final state is the one that an SCF with a closed shell reached, and there are no satellites, widths or intensities. Few atoms lie beside a dilute defect, so a shift doesn't show that its peak could be seen. A small v is a vacancy.", "lab_check": "This method missed its lab check, whose mark was a mean miss of 25%. On 36 shifts of a host's atom with one or two known bonds changed, r²SCAN's mean miss was 0.63 eV, or 56% of the measured shifts' mean size (59% in HSE06 and 52% in PBEsol). Of the 34 that were measured at 0.3 eV or more, it gave 33 the right sign and 1 almost no shift, but it gave the smaller shift of Si–H in silicon the wrong sign. All are lines of O, C, Si, Ge or As, so no metal's line was checked, and none was measured at a lone defect in a bulk crystal. They are of the same bond at a surface, at an interface or in a film, where its strain, screening and charge differ. Our shift was too large in 13 of the 14 where our defect was charged (mostly O–H), and too small in 15 of the 22 where it was neutral. On 6 shifts between two forms of a guest, mostly in heavily doped or implanted samples, r²SCAN's mean miss was 2.55 eV (89%), with every sign right. Most of that miss is from two shifts in SiO₂ between forms of opposite charge, which it made about 2.5 times too large.", "known_error": "In our tests in r²SCAN, a cell about twice as large moved 35 shifts at 16 charged defects by a mean 0.02 eV (1.5% of their mean size) and at most 0.08, and 12 shifts at 6 neutral ones by a mean 0.04 eV (6%) and at most 0.15, at a deep defect in silicon. A cutoff of 600 eV with harder PAW files for the light elements moved 20 shifts by a mean 0.01 eV (0.7%). Like atoms' core levels in the perfect cells differ by up to 0.04 eV, and mostly by under 0.01, so a shift of under 0.1 eV means little. Searching 61 defects again, with three times the random moves, found a lower state at 7 of their 183 stable charges (4%).", "notes": ["A list of an atom's neighbours stops at twelve or fourteen, and may skip mere contacts, so more atoms can lie within its range of lengths.", "With one k-point, atoms that should be alike beside a deep defect in silicon can differ in their places and shifts, and the most shifted of them is the one given. This host has shown the same error."], "lines": [{"line": "Sn 3d", "atom": "Sn1", "which": "the defect's own Sn", "neighbours_in_r²SCAN": "14 C at 2.08 to 2.70 Å", "against": "the line of Sn_C(0) in the same crystal", "shift_eV": {"r²SCAN": -2.65, "HSE06": -2.64, "PBEsol": -2.61}, "agreement_between_methods": "The three methods agree on the sign. They span 0.04 eV, or 2% of their mean size.", "parts_in_r²SCAN_eV": {"initial_state": -2.81, "screening": 0.16}, "alignment_and_images_included_in_r²SCAN_eV": -1.33, "reference_sites_in_r²SCAN": [{"neighbours": "4 C at 1.88 Å"}]}, {"line": "C 1s", "atom": "C5", "which": "the C whose bonds the defect changes most, or one of several such, which is on or near a site of its own, 2.1 Å from the nearest part of the defect", "neighbours_in_r²SCAN": "3 C at 1.51 Å and 1 Sn at 2.09 Å", "against": "the line of C in the perfect crystal", "shift_eV": {"r²SCAN": -3.76, "HSE06": -3.85, "PBEsol": -3.66}, "agreement_between_methods": "The three methods agree on the sign. They span 0.19 eV, or 5% of their mean size.", "parts_in_r²SCAN_eV": {"initial_state": -3.61, "screening": -0.15}, "alignment_and_images_included_in_r²SCAN_eV": -1.09, "reference_sites_in_r²SCAN": [{"neighbours": "4 C at 1.54 Å"}]}], "structure_in_r²SCAN": {"shape": "One Sn lies about midway between a 4-fold site of C and a 4-fold site of C, both empty, with 12 C at 2.08 to 2.70 Å.", "largest_force_eV_per_Å": 0.02, "triplet_above_the_closed_shell_at_this_structure_and_k_point_eV": 2.93, "nearest_and_most_shifted_atoms": {"columns": "atom, x, y and z (Å from the defect's middle), and initial-state shift (eV; C 1s and Sn 3d) from its own site in the perfect crystal, or for one of the defect's own atoms from its reference", "rows": ["Sn1 0.000 0.000 0.000 -2.81", "C2 -1.414 -0.590 -1.413 -3.61", "C3 1.414 0.590 1.414 -3.61", "C4 0.590 1.415 -1.414 -3.61", "C5 -0.590 -1.414 1.414 -3.61", "C6 1.415 -1.415 -0.589 -3.60", "C7 -1.415 1.415 0.589 -3.60", "C8 2.269 -0.466 -1.388 -1.63", "C9 0.466 -2.269 -1.388 -1.63", "C10 -0.465 -1.389 -2.269 -1.63", "C11 -0.466 2.269 1.388 -1.63", "C12 1.389 0.466 -2.269 -1.63", "C13 0.465 1.389 2.269 -1.63", "C14 -2.269 0.466 1.388 -1.63", "C15 -1.389 -0.465 2.269 -1.63", "C16 1.389 2.270 -0.466 -1.63", "C17 -1.389 -2.269 0.466 -1.63"]}, "references": {"Sn_C(0)": "One Sn lies on a 4-fold site of C, with 4 C at 1.88 Å."}, "primitive_cell_Å": ["0.0000 1.7799 -1.7799", "-1.7799 -1.7799 0.0000", "0.0000 1.7799 1.7799"], "supercell_matrix": [[-3, 0, 3], [-3, 0, -3], [-3, -6, -3]], "nearest_image_Å": 10.7}, "run_times": ["r²SCAN relaxation in VASP, with core levels and a triplet's single point, 2 runs (215 to 216 atoms): 285 to 354 s each on 16 vCPUs (AMD EPYC).", "r²SCAN relaxation of the perfect cell in VASP, with core levels and Bader charges (216 atoms): 156 s on 16 vCPUs (AMD EPYC).", "r²SCAN single point in VASP, and its Bader charges in critic2 (216 atoms): 141 s on 16 vCPUs (AMD EPYC).", "r²SCAN single points without a core hole and with each, in VASP, from a semilocal warm-up, 3 runs (215 to 216 atoms): 201 to 281 s each on 16 vCPUs (AMD EPYC).", "HSE06 single point without a core hole, in VASP, from a semilocal warm-up, 3 runs (215 to 216 atoms): 358 to 408 s each on 16 vCPUs (AMD EPYC).", "HSE06 single point with a core hole, in VASP, from a semilocal warm-up, 4 runs (215 to 216 atoms): 319 to 444 s each on 16 vCPUs (AMD EPYC).", "PBEsol single points without a core hole and with each, in VASP, from a semilocal warm-up, 3 runs (215 to 216 atoms): 156 to 208 s each on 16 vCPUs (AMD EPYC).", "PBEsol single point without a core hole, in VASP, from a semilocal warm-up (216 atoms): 80 s on 16 vCPUs (AMD EPYC)."]}